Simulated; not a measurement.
{"formula": "Pb5Ge3O11", "space_group": "P3", "property": "relaxed structure and ground state", "method": {"name": "LDA", "program": "dft", "in_general": "The crystal is relaxed with density functional theory in a plane-wave PAW code, using LDA, the local density approximation, with spin. DFT starts from a learned potential's guess (PET-MAD or PET-OMat) where that lies near the starting structure, and from the starting structure too where the guess goes far. A few collinear magnetic orders are tried wherever a moment survives, and the relaxation keeps the starting symmetry unless such an order lowers it. All this is at 0 K, for perfectly ordered crystals, without zero-point energy, spin–orbit coupling, a Hubbard U or long-range dispersion forces.", "caveats": ["Spin–orbit coupling, which is left out, may narrow this gap. In our tests on 186 insulators with lead, pooled over methods from PBE and r²SCAN to hybrids and G₀W₀, it took 0.3 eV off the gap in the median, and up to 1.4.", "Its PAW files were made for PBE, and in tests two programs' LDA formation energies typically differed by 0.01 eV per atom, and by 0.02 in oxides."]}, "values": {"volume_Å3_per_atom": 16.24, "density_g_per_cm3": 7.7, "formation_energy_eV_per_atom": -1.643, "band_gap_eV": 2.3, "least_direct_gap_eV": 2.36, "magnetic_order": "none"}, "structure": {"cell": {"a": 10.077, "c": 10.524}, "sites": [["Pb", "1a", 0, 0, 0], ["Pb", "1a", 0, 0, 0.3301], ["Pb", "1a", 0, 0, 0.6576], ["Pb", "1b", "1/3", "2/3", 0.3253], ["Pb", "1b", "1/3", "2/3", 0.6654], ["Pb", "1b", "1/3", "2/3", 0.994], ["Pb", "3d", 0.3961, 0.067, 0.5115], ["Pb", "3d", 0.4109, 0.0835, 0.1512], ["Pb", "3d", 0.4159, 0.3403, 0.8447], ["Ge", "3d", 0.0554, 0.7138, 0.1725], ["Ge", "3d", 0.0499, 0.3256, 0.8359], ["Ge", "3d", 0.0603, 0.7058, 0.4784], ["O", "3d", 0.0214, 0.616, 0.3236], ["O", "3d", 0.081, 0.8324, 0.8698], ["O", "3d", 0.1502, 0.5263, 0.8318], ["O", "3d", 0.1702, 0.4248, 0.1634], ["O", "3d", 0.1763, 0.1589, 0.4931], ["O", "3d", 0.1925, 0.1434, 0.165], ["O", "3d", 0.191, 0.4538, 0.4811], ["O", "3d", 0.2882, 0.0487, 0.6957], ["O", "3d", 0.3578, 0.0978, 0.949], ["O", "3d", 0.433, 0.424, 0.0607], ["O", "3d", 0.4378, 0.4287, 0.5923]], "relaxed_in": "LDA", "starting_structure": "a measured one from the Crystallography Open Database", "before_relaxation": {"space_group": "P3", "cell": {"a": 10.229, "c": 10.663}, "sites": [["Pb", "1a", 0, 0, 0], ["Pb", "1a", 0, 0, 0.3237], ["Pb", "1a", 0, 0, 0.6526], ["Pb", "1b", "1/3", "2/3", 0.3255], ["Pb", "1b", "1/3", "2/3", 0.6631], ["Pb", "1b", "1/3", "2/3", 0.9866], ["Pb", "3d", 0.3967, 0.0619, 0.5056], ["Pb", "3d", 0.4098, 0.0801, 0.1395], ["Pb", "3d", 0.4155, 0.3394, 0.8396], ["Ge", "3d", 0.0526, 0.715, 0.1665], ["Ge", "3d", 0.0536, 0.3258, 0.8255], ["Ge", "3d", 0.0627, 0.7098, 0.4707], ["O", "3d", 0.0218, 0.6218, 0.3171], ["O", "3d", 0.0808, 0.8297, 0.8602], ["O", "3d", 0.1507, 0.5223, 0.8276], ["O", "3d", 0.1659, 0.4175, 0.1643], ["O", "3d", 0.1685, 0.1623, 0.491], ["O", "3d", 0.1873, 0.1429, 0.1617], ["O", "3d", 0.1933, 0.4562, 0.4816], ["O", "3d", 0.2938, 0.0454, 0.6898], ["O", "3d", 0.3482, 0.0913, 0.9431], ["O", "3d", 0.425, 0.4213, 0.0585], ["O", "3d", 0.4408, 0.4292, 0.5841]]}}, "measured": ["Measured at 298 K: a = 10.229 Å and c = 10.663 Å (Baikie et al., Acta Crystallographica B, 2010; COD 2104666). The relaxed volume is 4.2% smaller. In the measured cell, the relaxed fractional coordinates put every atom within 0.11 Å of its measured place."], "notes_on_the_results": {"notes": ["Relaxed Pb₅Ge₃O₁₁: space group P3, 57 atoms in the primitive cell, 16.24 Å³ per atom, 7.70 g/cm³", "Neighbours: Pb1 has 6 O (3 at 2.46 and 3 at 2.60 Å). Pb2 has 6 O (3 at 2.41 and 3 at 2.46 Å) [PbO₆ trigonal prism]. Pb3 and Pb6 have 6 O (3 at 2.39 to 2.42 and 3 at 2.72 to 2.80 Å) [3 more O at 3.14 to 3.15 Å]. Pb4 has 9 O (3 at 2.50, 3 at 2.75 and 3 at 2.92 Å). Pb5 and Pb9 have 6 O at 2.21 to 3.00 Å [more O from 3.16 Å]. Pb7 has 4 O (3 at 2.19 to 2.28 and 1 at 2.80 Å) [PbO₃ trigonal pyramid; 1 more O at 3.24 Å]. Pb8 has 4 O at 2.22 to 2.56 Å [PbO₄, all to one side, with angles of 77, 82, 94 and 159°]. Ge1, Ge2 and Ge3 have 4 O at 1.73 to 1.81 Å [GeO₄ tetrahedron, angles 102 to 116°]. O1 has 2 Ge at 1.81 Å (126° apart) and 1 Pb at 2.92 Å. O2 and O11 have 1 Ge at 1.73 to 1.75 Å and 2 Pb (1 at 2.21 to 2.28 and 1 at 2.60 to 2.78 Å). O3, O6 and O7 have 1 Ge at 1.73 to 1.77 Å and 3 Pb at 2.27 to 2.71 Å. O4 and O8 have 1 Ge at 1.75 Å and 3 Pb (1 at 2.19 to 2.24 and 2 at 2.72 to 3.00 Å). O5 has 1 Ge at 1.73 Å and 3 Pb (1 at 2.41, 1 at 2.42 and 1 at 2.80 Å). O9 and O10 have 1 Ge at 1.74 to 1.76 Å and 2 Pb at 2.22 to 2.47 Å. The shortest Ge–Ge distance is 3.22 Å, Pb–Ge 3.36 Å and Pb–Pb 3.45 Å.", "Formation energy: −1.643 eV per atom, from fcc Pb (space group Fm-3m), Ge (space group Fd-3m) and O₂ molecules.", "Magnetism: no moments survive from a start with parallel spins.", "Band gap (LDA): 2.30 eV, indirect, from A to L. The least direct gap is 2.36 eV, at L. Spin–orbit coupling, which is left out, may narrow this gap. In our tests on 186 insulators with lead, pooled over methods from PBE and r²SCAN to hybrids and G₀W₀, it took 0.3 eV off the gap in the median, and up to 1.4."]}, "run_times": {"this_calculation": ["The learned potential PET-MAD, first guess at the structure, which DFT may not use (57 atoms): 19 s on 4 vCPUs (Intel Xeon).", "LDA single point, 2 runs (57 atoms): 14 s (12 k-points, spin-polarised) and 61 s (4×4×4 k-mesh) on 16 vCPUs.", "LDA relaxation (57 atoms, 12 k-points, 8 steps): 19 s on 16 vCPUs (AMD EPYC).", "LDA single point with band energies, 2 runs (57 atoms, 12 k-points, bands at 14 k-points): 18 to 20 s each on 16 vCPUs (AMD EPYC).", "Together these used 36 vCPU-minutes."]}}